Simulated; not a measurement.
{"formula": "MnPd2Ag", "space_group": "I4/mmm", "property": "optical response and colour of a metal", "method": {"name": "r²SCAN", "program": "dft", "known_error": "In our tests on 21 metals, its reflectance near 633 nm missed the measured one by 4 percentage points in the median, but by 19 to 28 in copper, TiN and AuAl₂, and in an earlier test by 38 in VN."}, "notes": ["The spectrum is that of independent particles, without local fields or spin–orbit coupling. The free electrons' damping isn't calculated, but taken as 0.1 eV. The transitions between bands are smeared by 0.1 eV, and their lifetimes, which would smooth peaks and dips, are left out.", "A reflectance is a flat surface's at normal incidence, and the colour is that of its mirror reflection in daylight. They and ε are means over polarisations. The film is free-standing and has that mean ε, and the sunlight is AM1.5G. The sphere is far smaller than the wavelength, and a value for a range is a mean over photon energy.", "r²SCAN puts the filled d bands of Ag too high, so any transitions from them begin too low, in a true metal by some tenths of an eV. These are the figures of the magnetic order that is given, and can change much with that order. The plasma energy and colour can be far off if the moments are false.", "The lowest plasmon is taken as the first energy at which ε₁ rises through zero with an ε₂ under 2, or under 5 if that zero is sharp. The strongest peak of energy loss can lie far higher.", "The remaining notes are on the crystal's structure and ground state.", "r²SCAN can give a metal moments that are too large, or that the real one lacks, and can choose the wrong order."], "caution": "The crystal's structure or ground state is in some doubt; see the notes after the results.", "structure": {"cell": {"a": 4.1, "c": 7.382}, "sites": [["Mn", "2a", 0, 0, 0], ["Pd", "4d", 0, 0.5, 0.25], ["Ag", "2b", 0, 0, 0.5]], "relaxed_in": "r²SCAN", "starting_structure": "a calculated one from the Alexandria database"}, "values": {"unscreened_plasma_energy_of_free_electrons_eV": 5.23, "least_unscreened_plasma_energy_over_polarisations_eV": 5.16, "polarisation_of_plasmon_and_onset": "none, as they are those of the mean ε", "lowest_plasmon_eV": 7.81, "interband_onset_eV": null, "reflectance_percent": {"450 nm": 62, "550 nm": 59, "633 nm": 61, "650 nm": 60}, "permittivity_at_633_nm": {"ε1": -1.5, "ε2": 29}, "interband_ε2": {"0.5 eV": 46, "0.75 eV": 24, "1 eV": 12, "1.25 eV": 14, "1.5 eV": 22, "2 eV": 28, "3 eV": 12, "5 eV": 4.9}, "plasmonic_quality_−ε1/ε2_at_633_nm": 0.05, "colour_CIELAB": {"L*": 82, "a*": 1, "b*": -2, "C*": 2}, "sunlight_absorbed_by_an_opaque_piece_percent": 39, "daylight_through_a_10_nm_film_percent": 17, "width_of_hyperbolic_range_eV": 0.0, "absorption_of_a_small_sphere_in_water_um2_per_um3": {"400 to 700 nm": 13, "700 to 1350 nm": 6.0}, "mean_interband_ε2_from_800_to_2500_nm": 21}, "ground_state": {"method": "r²SCAN", "program": "dft", "energy_above_hull_meV_per_atom": 45, "magnetic_order": "antiferromagnetic"}, "notes_on_the_results": {"notes": ["The free electrons' plasma energy is 5.23 eV (5.2 across c and 5.4 along c). The mean ε₁ first rises through zero at 1.18 eV, but with an ε₂ of 14 that is too damped to count as a plasmon. The lowest zero that is sharp, or has little loss, is the plasmon at 7.81 eV. By axis, the lowest plasmons are: 7.83 eV (a zero at 1.16 eV is too damped) across c and 7.79 eV (a zero at 1.21 eV is too damped) along c.", "Up to 8 eV, the mean ε₂ of the transitions between bands has a local peak of 31 at 1.8 eV. It is already over 1 at 0.3 eV, the lowest energy that is looked at, so no onset is given. A clear window, in which it stays under 1 just above the plasmon, is looked for only where the plasmon lies under 5 eV.", "At 633 nm, depending on the polarisation, it reflects 62% across c and 58% along c, a contrast of 4 points.", "Between 0.5 and 5 eV, a small sphere of it in water absorbs with its most prominent peak at 1.13 eV, where its cross-section for each volume is 9.0 μm² per μm³ and ε is −2.2 + 12i for the polarisation that absorbs most. By 5 eV that cross-section has risen further, to 108. The sphere's plasmon needs ε₁ near −3.5 and a small ε₂.", "The remaining notes are on the crystal's structure and ground state.", "The crystal's relaxation began in space group Fm-3m with 4 atoms in the primitive cell, and didn't keep that symmetry.", "Against the structure on which the magnetic orders were first compared, the lowest one's relaxation strains the crystal by up to 16.0%."]}, "run_times": {"this_property": ["r²SCAN single point with independent-particle optics (8 atoms, 2,048 k-points, 139 bands, k·p interpolation between the k-points, spin-polarised): 3.0 min on 16 vCPUs (Intel Xeon)."]}}